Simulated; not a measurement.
{"formula": "CaCuScSeS2", "space_group": "Cmcm", "property": "large polarons", "method": {"name": "r²SCAN, by Fröhlich's model and Feynman's solution of it, from the band masses, the Born charges and the vibrations at Γ", "program": "dft", "known_error": "In our tests on six simple semiconductors and halides, the electrons' coupling lay within 20% of the value that follows from measurements in five (listed by Devreese, arXiv:cond-mat/0004497) and was half of it in CuCl (whose measured phonon we took from memory), and holes, edges of d or f bands and compounds of Pb, Bi or Po weren't tested."}, "notes": ["Spin–orbit coupling is left out. Where an edge is made of the levels of Se, other than s levels, it can change that carrier's mass severalfold, and the other values change with the mass.", "Masses are in electron masses, at the polar phonons' energy from each band edge, and α is the Fröhlich coupling. The model leaves out short-range forces, which can trap a carrier whatever its α.", "Here k is in the reciprocal vectors of the cell that is given.", "The remaining notes are on the crystal's structure and ground state.", "r²SCAN puts Cu's and Ag's filled d levels too high, so such a compound's gap is typically 0.6 to 1.1 eV too narrow, and can close."], "caution": "Some of these results are doubtful; see the notes after them.", "structure": {"cell": {"a": 3.777, "b": 12.76, "c": 10.043}, "sites": [["Ca", "4c", 0, 0.2313, 0.25], ["Cu", "4c", 0, 0.5256, 0.25], ["Sc", "4a", 0, 0, 0], ["Se", "4c", 0, 0.9073, 0.25], ["S", "8f", 0, 0.3691, 0.5677]], "relaxed_in": "r²SCAN", "starting_structure": "a calculated one from the Open Quantum Materials Database"}, "values": {"electron_frohlich_coupling": 1.8, "electron_polaron_binding_meV": 65, "electron_polaron_mass_m_e": 1.4, "hole_frohlich_coupling": 1.59, "hole_polaron_binding_meV": 57, "hole_polaron_mass_m_e": 1.2, "mean_longitudinal_polar_phonon_meV": 35}, "ground_state": {"method": "r²SCAN", "program": "dft", "energy_above_hull_meV_per_atom": 33, "magnetic_order": "none"}, "notes_on_the_results": {"notes": ["ε∞ is 7.32 and ε₀ is 19.7, and 1/ε∞ − 1/ε₀, as a mean over directions, is 0.0853. The longitudinal polar modes that screen most lie between 28 and 42 meV.", "Electrons, at the zone-boundary point k = (0, 1, 0): the conductivity mass is 0.94, and α uses ⟨√m⟩² = 1.1. Summed over the polar modes, α is 1.80, and with a mean phonon of 35 meV the length √(ħ/2mω) is 9.9 Å. The polaron is bound by 64.6 meV, and its mass is 1.4. With the band's anisotropy, the coupling adds to the polaron's mass, to first order, as α = 2.13 would in a round band. By direction and band, the masses run from about 0.47 to 2.6 or more, so one mass stands for them only roughly.", "Holes, at Γ: the conductivity mass is 0.77, and α uses ⟨√m⟩² = 0.87, over 2 bands. Summed over the polar modes, α is 1.59, and with a mean phonon of 35 meV the length √(ħ/2mω) is 11.2 Å. The polaron is bound by 57.1 meV, and its mass is 1.2. With the band's anisotropy, the coupling adds to the polaron's mass, to first order, as α = 2.13 would in a round band. The bands' mixing, which is left out, would make the polaron heavier. By direction and band, the masses run from about 0.26 to 6.3 or more, so one mass stands for them only roughly.", "Each band within 0.12 eV of an edge is calculated out to 0.4 Å⁻¹ from it, and interpolated smoothly between the calculated directions. The conductivity mass is from the carriers' mean squared speed in those bands, by Boltzmann's weights. Their kT is set to two fifths of the phonons' energy, so that a parabolic band's current would be carried at that energy.", "For the coupling and the range of masses, a band is taken as a parabola in each direction, which understates α and the polaron's mass where it flattens further out. Where it doesn't reach the phonons' energy, the parabola is fitted where it comes nearest to that, and is rough. In the coupling, a split-off band counts by its Boltzmann factor at 300 K, or is left out if it's over 0.04 eV away and flat in some direction. A polaron's mass is the conductivity mass times the factor that Feynman's whole solution gives for the ellipsoid that best fits its band.", "With so narrow a calculated gap, ε∞ and a light band's mass can be far off, and the polarons' values with them."]}, "run_times": {"this_property": ["r²SCAN DFPT Γ-point phonons, permittivity and Born charges with their ground state (12 atoms, 96 k-points, further k-points of its own for the field's response): 40 s on 16 vCPUs (AMD EPYC).", "r²SCAN single point with band energies, 6 runs (12 atoms, 48 k-points): from 12 s (bands at 7 k-points) to 44 s (bands at 56 k-points) on 4 vCPUs (Intel Xeon), summing to 2.1 min.", "Together these used 19 vCPU-minutes."]}}